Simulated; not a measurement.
{"formula": "FeTe2", "space_group": "Pnnm", "property": "each d shell's own U and V, and the gap and moments with them", "method": {"name": "linear response for U and V in r²SCAN, starting from the crystal as relaxed in r²SCAN", "program": "dft", "settings": {"element": "Fe"}, "run_in": "r²SCAN+U+V", "as_run": ["The DFT code calculated U and V by linear response in r²SCAN, without spin and with no atom moved, and repeated that until they were self-consistent."], "by_quantity": ["band gap: r²SCAN with its own U and V"], "in_general": "U, the repulsion within a d shell, and V, that with the ligands' p shells, come from their occupations' response to shifted levels, self-consistently in r²SCAN, on the ground state's structure and magnetic order. A U belongs to its functional and orbitals, here the 2+ ions'. Gaps missed measured ones by 0.4 eV on average in chlorides, bromides and chalcogenides, and 1 in oxides. MnF₂'s is over 3 eV too narrow. The DFT code calculates the states, their responses and each U and V. Our own scripts take means, gaps and orbitals' shares from its outputs, and the middle of any V that it gives only as a range.", "caveats": ["U and V are calculated, but the orbitals on which they act were chosen here partly for giving gaps nearer to some measured ones, perhaps including this crystal's."]}, "notes": ["The DFT code calculated U and V by linear response in r²SCAN, without spin and with no atom moved, and repeated that until they were self-consistent."], "structure": {"cell": {"a": 5.246, "b": 6.246, "c": 3.88}, "sites": [["Fe", "2a", 0, 0, 0], ["Te", "4g", 0.2241, 0.363, 0]], "relaxed_in": "r²SCAN", "starting_structure": "a calculated one from the Materials Project"}, "values": {"mean_U_by_linear_response_in_r²SCAN_in_eV": 7.01, "mean_V_to_the_ligands_by_linear_response_in_r²SCAN_in_eV": 0.36, "band_gap_by_r²SCAN+U+V_in_eV": 0.6, "band_gap_by_r²SCAN+U_with_its_own_U_and_no_V_in_eV": 0.57, "largest_moment_of_an_atom_by_r²SCAN+U+V_in_μB": 0}, "notes_on_the_results": {"notes": ["U: Fe 7.01 eV. V: Fe–Te 0.35 to 0.38 eV at 2.56 Å.", "Raising the d levels of one Fe atom drives electrons out of its shell at 0.330 per eV with the potential held, and at 0.103 once the other electrons have responded. U is roughly the difference of those two rates' reciprocals.", "Occupations of the natural d orbitals, out of 1: Fe, 6.76 electrons, 0.97, 0.96 × 2, 0.26, 0.24 of each spin.", "Band gap: U and V give 0.60 eV, the same U alone gives 0.57 eV, and plain r²SCAN gives 0.41 eV.", "Within 0.3 eV of the k-mesh's band edges, the valence band is 92% Te p and 3% Fe d, and the conduction band 78% Te p and 13% Fe d. Here d is counted on the 2+ ions' orbitals."]}, "run_times": {"this_calculation": ["r²SCAN+U+V self-consistent Hubbard parameters by DFPT with ground states and bands (6 atoms, 24 k-points, 4-point q-mesh): 95 s on 16 vCPUs (Intel Xeon)."]}}